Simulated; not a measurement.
{"formula": "TaNb2Mn9", "space_group": "R-3m", "property": "altermagnetism and spin splitting", "method": {"name": "r²SCAN", "program": "dft", "known_error": "Its classing of a given order agreed with a second analysis for all 137 antiferromagnets in our tests, so it is as sure as the calculated order and structure."}, "notes": ["The values leave out spin–orbit coupling.", "The remaining notes are on the crystal's structure and ground state.", "A non-collinear magnetic order, of which none was calculated, may be lower.", "r²SCAN can give a metal moments that are too large, or that the real one lacks, and can choose the wrong order.", "r²SCAN's large moments on Mn made several metals' volumes over 5% too large in our tests."], "caution": "The crystal's structure or ground state is in some doubt; see the notes after the results.", "structure": {"cell": {"a": 4.97, "c": 24.004}, "sites": [["Ta", "3a", 0, 0, 0], ["Nb", "6c", 0, 0, 0.1405], ["Mn", "3b", 0, 0, 0.5], ["Mn", "6c", 0, 0, 0.3365], ["Mn", "18h", 0.1618, 0.8382, 0.2483]], "relaxed_in": "r²SCAN", "starting_structure": "a calculated one from the Alexandria database"}, "values": {"is_altermagnet": false, "largest_spin_moment_within_a_sphere_μB": 3.07}, "ground_state": {"method": "r²SCAN", "program": "dft", "energy_above_hull_meV_per_atom": 128, "magnetic_order": "antiferromagnetic"}, "notes_on_the_results": {"notes": ["In the calculated order, spins are opposed in 2/3 of the Mn3–Mn3 pairs at 2.41 Å and in all of the Mn1–Mn3 pairs at 2.45 Å. An element's sites are numbered as they come in the structure. The real crystal's pattern can be another.", "It isn't an altermagnet, since a translation takes one spin's atoms to the other's, which makes the two spins' bands the same at every k-point. None of the orders that were searched is one.", "The remaining notes are on the crystal's structure and ground state.", "In its magnetic order, a distortion strains the crystal by up to 1.4% and shifts atoms by up to 0.09 Å, which is averaged out in the structure that is given."]}}